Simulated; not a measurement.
{"formula": "RbRe3Br10", "space_group": "C2/m", "property": "effective masses", "method": {"name": "r²SCAN+rVV10 without spin–orbit coupling or phonons, as the bare bands' conductivity masses, averaged over each edge's carriers at 300 K", "program": "The DFT code and BoltzTraP2 26.3.1"}, "notes": ["A carrier's mass is the harmonic mean over directions.", "The distance to the next band is the least at one k-point, among the states within 0.1 eV of the edge.", "A density-of-states mass gives the effective density of states at 300 K, and can lie under the conductivity mass where a band isn't parabolic.", "Values are capped at 50 mₑ. A heavier mass is only rough, and the interpolation's noise can make it far too light.", "Coordinates of k are in the reciprocal axes of the conventional cell."], "caution": "Some of these results are doubtful; see the notes after them.", "structure": {"cell": {"a": 14.576, "b": 10.967, "c": 10.185, "beta": 92.38}, "sites": [["Rb", "4g", 0, 0.2139, 0], ["Re", "4i", 0.2363, 0, 0.8147], ["Re", "8j", 0.2016, 0.3899, 0.3702], ["Br", "4i", 0.071, 0, 0.7447], ["Br", "4i", 0.1579, 0, 0.053], ["Br", "4i", 0.3588, 0, 0.4311], ["Br", "4i", 0.3732, 0, 0.9685], ["Br", "8j", 0.0446, 0.3442, 0.2952], ["Br", "8j", 0.1572, 0.1611, 0.4949], ["Br", "8j", 0.2361, 0.2331, 0.8197]], "relaxed_in": "r²SCAN+rVV10", "starting_structure": "a calculated one from the Materials Project"}, "values": {"electron_mass_mₑ": 13, "electron_masses_by_direction_mₑ": {"at 4° from the normal to the bc plane": 7.2, "along b": 14, "at 4° from c": "over 50"}, "electron_density_of_states_mass_mₑ": 9.8, "effective_density_of_conduction_states_at_300_K_per_cm3": 7.7e+20, "conduction_bottom_at": "zone-boundary point k = (1, 0, 0)", "distance_to_the_next_conduction_band_eV": 0.0, "hole_mass_mₑ": 12, "hole_masses_by_direction_mₑ": {"at 4° from [10−1]": 7.2, "along b": 17, "at 24° from [101]": 23}, "hole_density_of_states_mass_mₑ": 11, "effective_density_of_valence_states_at_300_K_per_cm3": 9.1e+20, "valence_top_at": "zone-boundary point k = (0.5, 0.5, −0.5)", "distance_to_the_next_valence_band_eV": 0.06}, "ground_state": {"method": "r²SCAN+rVV10", "program": "dft", "energy_above_hull_meV_per_atom": 18, "magnetic_order": "none"}, "notes_on_the_results": {"notes": ["Electrons, whose edge lies at the zone-boundary point k = (1, 0, 0): 7.24 mₑ at 4° from the normal to the bc plane, 13.6 along b and 55 at 4° from c, with a harmonic mean of 13.1. Their density-of-states mass, with all bands and valleys, is 9.83 mₑ. At the edge's own wavevector, the next band lies 0.05 eV higher. Among the states within 0.1 eV of the edge, that vertical distance falls to zero.", "The remaining notes are on the crystal's structure and ground state.", "At its size, the gap in r²SCAN+rVV10 is typically 20 to 40% too narrow, by our tests, and can be under half the real one."], "on_the_method": {"known_error": "We have no test on bands as narrow as its electrons' and holes', whose masses depend strongly on the functional, and whose real carriers often hop as small polarons."}}, "run_times": {"this_property": ["r²SCAN+rVV10 single point with band energies, 6 runs (28 atoms, 18 k-points): from 12 s (bands at 2 k-points) to 71 s (bands at 320 k-points) on 16 vCPUs (AMD EPYC), summing to 3.9 min.", "BoltzTraP2, band interpolation and Boltzmann transport (28 atoms, 7 bands, 186 irreducible k-points): 3 s on 4 vCPUs (AMD EPYC).", "Together these used 62 vCPU-minutes."]}}